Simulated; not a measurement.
{"formula": "Sr2Ag4In5", "space_group": "Fmmm", "property": "orbital make-up of the electronic states", "method": {"name": "r²SCAN, with Löwdin's projections of the states", "program": "our DFT code", "known_error": "In our tests on 61 crystals, our DFT code and VASP agreed within 0.05 eV on a centre and 1 point on a share nine times in ten, but another choice of orbitals often changes a share by 10 to 60% of itself, and typically moves a centre by 0.1 eV, or by 0.3 for an early metal's d and 0.7 for a metal's p."}, "notes": ["Our DFT code projects the states on free atoms' orbitals, made orthogonal by Löwdin's method, and our own script averages over energy, so counts and shares are approximate.", "A shell's centre is the mean energy of the middle 80% of its filled states, over all its element's atoms, and its marks are the means around their 10% and 90% points. Its count includes its share of the bonds, so a formally empty shell has one too.", "Energies are from the Fermi level, and states are counted down to −12 eV, or −17 for In 5s and In 5p. A shell may have gaps between its marks, so its centre is a mean and needn't be a level. Weight in a distant band can pull a mark far out, and the centre too.", "Densities of states are of both spins, and are converged to about 5%, except beside narrow peaks and in dips. Those at the Fermi level are averaged over about 0.1 eV, so beside a steep edge they take in its tail.", "The rest of the states lies in shells that aren't named, such as most elements' outer s, or in no orbital, as between the atoms. Most metals' empty p shells aren't projected on, so their neighbours' counts and shares take in part of that weight.", "The empty d shell of Sr is projected on for the shares, and not for the counts.", "The d shell of Sr is wide enough to take in part of the neighbours' states, so its weight at the Fermi level can be too high.", "These states are calculated without spin–orbit coupling, which would split In 5p."], "structure": {"cell": {"a": 6.107, "b": 10.328, "c": 17.779}, "sites": [["Sr", "8i", 0, 0, 0.3701], ["Ag", "16m", 0, 0.1458, 0.1334], ["In", "4a", 0, 0, 0], ["In", "8e", 0.25, 0.25, 0], ["In", "8f", 0.25, 0.25, 0.25]], "relaxed_in": "r²SCAN", "starting_structure": "a calculated one from the Alexandria database"}, "values": {"filled_shells": {"Ag 4d": {"electrons_per_atom": 9.8, "centre_eV": -5.18, "lower_mark_eV": -5.8, "upper_mark_eV": -4.4}, "In 5s": {"electrons_per_atom": 1.3, "centre_eV": -5.72, "lower_mark_eV": -8.5, "upper_mark_eV": -1.6}, "In 5p": {"electrons_per_atom": 2.5, "centre_eV": -2.72, "lower_mark_eV": -6.7, "upper_mark_eV": -0.5}}, "states_at_the_fermi_level_per_eV_per_atom": 0.36, "mean_states_per_eV_per_atom_in_ranges_from_the_fermi_level": {"−1.5 to 0 eV": 0.4, "−0.3 to 0 eV": 0.41, "0 to 0.3 eV": 0.35, "0 to 1.5 eV": 0.36}, "shares_at_the_fermi_level_percent": {"In 5p": 56, "Sr 4d": 19, "In 5s": 10, "Ag 4d": 5, "the rest": 11}, "states_at_the_fermi_level_per_eV_per_atom_of_its_element": {"Sr 4d": 0.37, "Ag 4d": 0.051, "In 5s": 0.075, "In 5p": 0.44}}, "ground_state": {"method": "r²SCAN", "program": "our DFT code", "energy_above_hull_meV_per_atom": 83, "magnetic_order": "none"}, "notes_on_the_results": {"notes": ["Within 1.5 eV of the Fermi level the density of states, per eV and atom and averaged over about 0.1 eV, is highest (0.48) at −1.15 eV. Within 1.5 eV of the Fermi level it is lowest (0.31) at +1.30 eV."]}, "run_times": {"this_property": ["Our DFT code, r²SCAN single point with density of states, 2 runs (11 atoms, 7×7×7 k-mesh, 13×13×13 k-mesh for the density of states): 29 to 86 s each on 16 vCPUs.", "Of these, the runs added for the analysis of the shells (methods run: r²SCAN) used 23 vCPU-minutes.", "Of these, the runs added for the analysis of the Fermi level (methods run: r²SCAN) used 7.7 vCPU-minutes.", "A calculation may also rest on runs that weren't added for it."]}}